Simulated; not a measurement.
{"formula": "Co3Ga4", "space_group": "R-3m", "property": "phonon-limited electrical resistivity", "method": {"name": "An attempt at harmonic phonons and their coupling to the electrons by linear response in r²SCAN, without spin–orbit coupling, and then at the Boltzmann equation, whose result our own script scales to the converged plasma energy", "program": "dft", "known_error": "In our tests it gave 0.35 to 1.6 times the measured resistivities of 37 compounds, and typically 0.85 times."}, "notes": ["Spin fluctuations are left out, and if they are strong here they would add to the resistivity.", "The remaining notes are on the crystal's structure and ground state.", "r²SCAN puts the magnetic metals Cr, Fe and Co too low in energy beside many of their compounds, so one that has been made can seem unstable, most of all where that element is among its competing phases."], "caution": "Some of these results are doubtful; see the notes after them.", "values": {"resistivity_300K_microohm_cm": null}, "structure": {"cell": {"a": 4.016, "c": 19.319}, "sites": [["Co", "3a", 0, 0, 0], ["Co", "6c", 0, 0, 0.2544], ["Ga", "6c", 0, 0, 0.1292], ["Ga", "6c", 0, 0, 0.3811]], "relaxed_in": "r²SCAN", "starting_structure": "a calculated one from the Alexandria database"}, "ground_state": {"method": "r²SCAN", "program": "dft", "energy_above_hull_meV_per_atom": 34, "magnetic_order": "antiferromagnetic"}, "notes_on_the_results": {"notes": ["No value is given. The ground state has moments, which a run in PBEsol didn't keep, and this calculation is of the crystal without them.", "The run's numbers follow all the same. They may be far off.", "The DFT code relaxed the crystal again in r²SCAN, where its volume is 0.8% smaller. Linear response gave its harmonic phonons and their coupling to the electrons, on a mesh that stands for a supercell 11 Å wide. The electrons' smearing of 0.4 eV, with which the phonons were calculated, can hide a weak charge-density wave. For the sums over the Fermi surface, the phonons and their coupling were interpolated onto a much denser mesh.", "By the Boltzmann equation, phonons give a perfect crystal 15.8 μΩ cm at 300 K, as the inverse of its mean conductivity. It is 13.3 in the plane of a and b, and 25.4 along c.", "Carriers, in r²SCAN: a plasma energy of 4.34 eV, 0.74 states per eV per atom at the Fermi level, and a root mean square speed of 0.35 × 10⁶ m/s. The plasma energy is a root mean square over directions. It is 4.73 in the plane of a and b, and 3.42 along c. The density of states is averaged over much less than 0.1 eV, and a mean over that range differs from it.", "Scattering: λ = 0.25, and λ_tr = 0.27 with each collision counted by how much it turns the current. Half of λ_tr comes from phonons under 19.6 meV. The lifetime, by Drude's formula, is 16.5 fs.", "In μΩ cm, the resistivity is 1207 λ_tr over the square of the plasma energy in eV, times 0.95 for how fully 300 K excites the phonons, and times 0.97 for the rest: the current favours the states that scatter least, and the bands change within kT of the Fermi level. With only the temperature and the phonons' excitation changed, as in Ziman's formula, it rises by 0.370% per K at 300 K, and falls to 2.14 μΩ cm at 77 K, where that formula errs high. Half of the resistivity at 77 K comes from phonons under 17.5 meV.", "The mean free path, weighted by the current, is 7.91 nm. A square wire 8 nm wide along a, the best of three directions at right angles, would have 22.9 μΩ cm, if its walls scatter every electron diffusely. Wires in other directions may differ: in our two tests on cubic metals, they gave up to 7% more in NiAl, and about twice as much in ReO₃.", "By Drude's formula, the resistivity is scaled from the plasma energy on the Fermi surface's mesh to the converged one. The mean free path isn't scaled, and its change with the mesh isn't given. With an eighth of the points on the mesh for the Fermi surface, the resistivity comes out within 1%, and the wire's differs by under 1%. The full mesh's density of states is within 3% of the converged one. The phonons' own mesh wasn't refined. At q = (0, 0, 1.5) and q = (0.5, 0, 0.5) in the reciprocal axes of the cell that is given, where a distortion would double the primitive cell, the phonons are merely interpolated, so an instability there could be missed.", "The remaining notes are on the crystal's structure and ground state.", "DFT often gives a metal weak moments that the real one lacks, so this one's may not be real.", "In its magnetic order, a distortion shifts atoms by up to 0.01 Å, which is averaged out in the structure that is given."]}, "run_times": {"this_property": ["r²SCAN single point, 2 runs (7 atoms): 5 s (108 k-points) and 16 s (1,323 k-points) on 4 vCPUs (AMD EPYC).", "r²SCAN relaxation (7 atoms, 500 k-points, 5 steps): 14 s on 4 vCPUs (AMD EPYC).", "r²SCAN DFPT electron–phonon coupling with its ground state, Boltzmann resistivity and Eliashberg equations (7 atoms, 432 k-points, 16-point q-mesh, 8,192-point fine k- and q-mesh): 27 min on 60 vCPUs (Intel Xeon).", "Together these used 27 vCPU-hours."]}}